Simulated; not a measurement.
{"formula": "RhPd5Pt6", "space_group": "Immm", "property": "electric field gradients and quadrupole couplings", "method": {"name": "r²SCAN", "program": "dft", "known_error": "In our tests on 74 crystals, none a known magnet or with a U, 83 quadrupole couplings lay typically 10% from the measured ones, but small ones can be far off, and in four salts with nearly degenerate d orbitals Fe's Mössbauer splittings were mostly 1.6 to 3 times too large."}, "notes": ["Spin–orbit coupling is left out, which can move the gradients at and beside Pt. In our tests it moved some heavy elements' by next to nothing, and Bi's in Bi₂Se₃ by over half.", "The gradients are those of the magnetic state, whose order, uneven filling of the orbitals or slight distortion can give a site a gradient or an asymmetry that the structure's symmetry forbids.", "The remaining notes are on the crystal's structure and ground state.", "The magnetic orders were compared without spin–orbit coupling, which is strong on Rh, and can change which is lowest.", "r²SCAN can give a metal moments that are too large, or that the real one lacks, and can choose the wrong order."], "caution": "Some of these results are doubtful; see the notes after them.", "values": {"sites": null}, "structure": {"cell": {"a": 3.896, "b": 7.903, "c": 11.721}, "sites": [["Rh", "2a", 0, 0, 0], ["Pd", "2d", 0.5, 0, 0.5], ["Pd", "4i", 0, 0, 0.3338], ["Pd", "4j", 0.5, 0, 0.1658], ["Pt", "4h", 0, 0.253, 0.5], ["Pt", "8l", 0, 0.2486, 0.1659]], "relaxed_in": "r²SCAN", "starting_structure": "a calculated one from the Alexandria database"}, "ground_state": {"method": "r²SCAN", "program": "dft", "energy_above_hull_meV_per_atom": 9, "magnetic_order": "ferromagnetic"}, "notes_on_the_results": {"notes": ["The gradients are for atoms at rest. Vzz is the tensor's principal value of largest size, in 10²¹ V/m², and η its asymmetry. A site's number counts its element's sites in the structure's order. None is given as a value, since a gradient at Pt didn't settle.", "The gradient at Pt1 didn't settle, since its Vzz of about −0.85 changes by 0.30 on a coarser mesh of k-points.", "The gradient at Pt2 didn't settle, since its Vzz of about +0.86 changes by 0.33 on a coarser mesh of k-points.", "Vzz at other sites: Rh −1.14 (with η = 0.90, so of unsure sign), Pd1 +1.40, Pd2 +1.34, Pd3 +0.49.", "At another element's site that isn't called unsure, a coarser mesh of k-points may change the gradient by up to a quarter, or by 0.04 × 10²¹ V/m² where it is small.", "The remaining notes are on the crystal's structure and ground state.", "Spin–orbit coupling takes the ground state's largest spin moment from 1.22 to 0.84 μB."]}, "run_times": {"this_property": ["r²SCAN single point with electric field gradients, 2 runs (12 atoms, spin-polarised, 800 eV cutoff): 64 s (540 k-points) and 2.0 min (1,080 k-points) on 16 vCPUs (AMD EPYC)."]}}